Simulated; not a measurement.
{"film": "amorphous In–Sn oxide (In:Sn = 1:1)", "defect": "an oxygen vacancy", "series": "Oxygen vacancies in amorphous In–Sn oxide (In:Sn = 1:1), from site to site", "method": "Plane-wave PAW DFT in our DFT code, at the one k-point (¼, ¼, ¼) and at the film's own fixed lattice. r²SCAN found the structures, with the middle of a smooth cutoff at 330 eV in the searches and then at 540 eV. HSE06, DD-PBE0 and HISS are single points at those structures, at 510 eV. DD-PBE0 has 1/ε∞ = 0.252 of exact exchange, by the film's calculated ε∞, and HISS is a double range-separated hybrid. An even number of electrons was relaxed without spin, and then tested for a lower magnetic state in r²SCAN, but in the hybrids only at saddles with a narrow gap. \"HSE06, relaxed\" is no single point, but has each structure converged again in HSE06. At each charge DFT relaxed starting structures about the site, and for a full shell that stayed there a learned potential proposed more. The lowest form at the site was taken, which needn't be the lowest in the cell. Where hops were searched, it then settled, step by step, into any lower minimum that it reaches with its electrons kept, either over less than 0.2 eV or, if that minimum is no hop away, by a way no higher than its lowest hop. Values are for the settled form unless they say otherwise. A vacancy lies at that O site of the perfect film which is left over when all O are matched to those by the least movement, so it can move while trapped electrons stay on some of the same metals. An ionised one often settles at another site, and its main level then includes that move. Annealing, which wasn't done, would let an ionised one find lower sites and the glass close up further about it, and so raise its levels. Where no other start held two electrons, some moved metals or an O by 1 to 3 Å to make room for them, and how fast such a form arises is unknown. A formation energy has the Fermi level at the conduction edge, counts O from ½O₂ and H from ½H₂ at rest, and has Kumagai and Oba's correction for a charge's images. A level (q/q′) is the Fermi level at which those charges tie. Levels are counted from the same method's conduction edge in the perfect cell, with its atoms at rest, so a negative one is in the gap and a positive one in the band. That edge is at Γ, from a 2×2×2 mesh. Electrons that spread over more than a quarter of the atoms are the band's, and give no value. Atoms' shares and charges, lengths and harmonic wavenumbers are r²SCAN's. A free energy adds the ideal gas and three modes for each atom that comes or goes, and no other change in the film's vibrations or edges. To see whether the glass itself had relaxed, each full shell's form was undone, with any missing O put back in the best of up to 25 holes. A form one hop away wasn't, and may include such a gain. It's the end of one of the lowest few hops, and others may end lower. A metal counts as bonded to O and to H within 2.65 and 2.45 Å for In and 2.6 and 2.35 Å for Sn. A bond to O is broken or made if it passes that by 0.15 Å on both sides. Coordinates are in Å from the O, the vacant site, the H or the middle of two H.", "film's_making": "The film is modelled by 6 cubic and periodic cells of 154 atoms, with no surface and no hydrogen of their own. They're fully oxidised (In at +3, Sn at +4), so no cation dopes them, and they have no carriers. A learned potential cooled each from a melt, at 30 K/ps from 1,900 to 700 K, at no pressure. Its cations began mixed at random, and cells so small can't show whether they would separate. 1 more of this film's cells was dropped for beginning to crystallise. r²SCAN relaxed the cells to zero pressure, though a cube keeps a shear stress, mostly of 1 to 2 GPa, and aged them: it put a vacancy (neutral, and +2) or a proton at each O, or a hydride beside each metal atom, relaxed, undid that and relaxed again, and kept forms that were over 0.04 eV lower with no O–O or metal–metal bond. A wider search can still find lower ones. A sputtered or ALD film isn't made so, and its structure may differ.", "known_errors": "A random sample of defects was repeated, across some tens of amorphous oxides of In or Sn with various other cations. At the same structures, 34 r²SCAN levels differed in VASP by 0.03 eV, and 70 formation energies by 0.05 (root mean squares; 2 and 4% of the gap). From each method's conduction edge, 136 levels lay on average 0.53 eV higher in r²SCAN than in the RPA with G₀W₀'s edge, and 0.38 higher in HSE06 (20 and 14% of G₀W₀'s gap). DD-PBE0's and HISS's differed from the RPA's by 2 and 4% of it (root mean squares), though their gaps are 19 and 23% wider. None of those was a one-electron level, or that of a hydroxyl's own search. The following tests are of the same methods in amorphous In–Ga–Zn oxides, and not in this film. At 34 sites r²SCAN's search was repeated with twice the effort and another seed. Of their 60 forms, 49 kept their energy within 0.05 eV. Seven came out lower, by up to 0.4 eV (about 30% of r²SCAN's gap), and four higher, by up to 0.75. Forms in five compositions were relaxed again in cells eight times as large, in r²SCAN at the lower cutoff and with no new search. Some bare vacancies then gave their electrons to the band, and fell by 0.4 to 1.5 eV (30% of r²SCAN's gap or more), so the small cell can hold forms that a film wouldn't. They were all three neutral ones whose filled level lay within 0.3 eV of the conduction edge, three of 13 from there to 0.7, and seven of nine at +1 within 0.6, but none of 13 deeper forms. With electrons kept at the defect, 39 levels moved by 0.05 eV (root mean square; 4% of that gap), and 81 formation energies by 0.06, but 20 others, in which more than five atoms move over 0.5 Å, by 0.18 (15%). Where the ionised vacancy barely stays at its site, how far it settles depends on the search. ", "lab_check": "Nothing that this method gives for defects in this film has been checked against measurements. Against six measured amorphous oxides with Sn or Mg, HSE06's gaps were on average 31% too narrow, and HISS's and DD-PBE0's 12 and 15% off (root mean squares). What follows is of the same method in oxides of In, Ga and Zn alone. We found no measured thermodynamic level or formation energy of this defect in an amorphous film, so those and their trends with composition are unchecked. In crystalline ZnO, each method makes the vacancy deep, with no stable +1 charge, as is observed. Its filled level's depth there was 32% (1.0 eV) less than its absorption peak's energy in HSE06, which misses our bar of 0.8 eV, and 9 to 11% less in DD-PBE0 and HISS. With no bar set, 53 neutral vacancies' filled levels in amorphous InGaZnO₄ were compared with the mean optical depths of states in two sorts of transistor, which were put down to vacancies only by comparison with DFT. On average HSE06's were 17 and 31% too shallow, DD-PBE0's 36 and 13% too deep, and HISS's within 15%. HSE06's gap of amorphous InGaZnO₄ is 21% under measured ones, and DD-PBE0's and HISS's are 8 to 9% over.", "cell": {"atoms": "In28 Sn28 O98", "side_Å": 12.62, "film's_density_g/cm³": 6.7}, "site": "cell 2, site 64 (In2Sn), an O that was chosen at random, apart from its cell's others, but its defect then led to a lower form of the cell, in which it needn't be a typical one", "that_O_in_the_perfect_film": {"its_metals_(and_how_many_O_each_has)": "Sn at 2.03 Å (6 O), In at 2.20 Å (5 O), In at 2.21 Å (6 O)", "Bader_charge_e": -1.26, "electron's_potential_energy_over_the_mean_at_O_eV": 0.18, "atoms_within_3.5_Å_xyz": "O 0.00 0.00 0.00; Sn -0.06 2.00 0.38; In 0.76 -1.37 1.54; In 1.40 0.41 -1.67; O 2.06 1.75 0.16; O 2.58 -1.01 0.52; O -0.44 0.17 -2.89; Sn -1.75 -1.86 -1.44; O -2.50 -1.50 0.42; O -1.93 2.16 -0.53; O 0.52 2.44 -1.69; O 0.11 -2.55 -1.69; O -0.76 -1.20 2.93; O -2.56 0.91 1.96; In -3.31 0.57 0.02; O -2.81 -0.19 -1.85; O -0.31 -3.22 1.29; O -0.18 2.59 2.35"}, "cell's_gap_eV": {"r²SCAN": 0.97, "HSE06": 1.96, "DD-PBE0": 2.67, "HISS": 2.95, "HSE06, relaxed": 1.98}, "calculated_static_permittivity_in_the_correction": 15.3, "charges": [{"charge": "+2", "starting_structures": "32, of which 6 went to another place or bonding", "film's_change": {"furthest_move": "In by 1.44 Å", "move_over_0.5_Å": "2 In", "bonds_broken": "2 In–O", "bonds_made": "2 In–O"}, "atoms_within_3.5_Å_xyz": "Sn -0.01 2.19 0.25; O 1.94 1.65 0.20; O -1.70 1.81 -0.64; O 2.36 -0.95 0.57; O -2.19 -1.45 0.41; In 0.91 -1.81 1.74; Sn -1.78 -1.90 -1.54; O 0.12 -2.55 -1.66; O -0.80 0.17 -3.01; O 0.65 2.58 -1.78; O -0.69 -1.25 2.88; O -2.59 0.88 1.92; In -3.31 0.48 0.00; In 2.45 1.38 -1.90; O -0.16 2.60 2.25", "formation_energy_eV": {"r²SCAN": 2.32, "HSE06": 2.28, "DD-PBE0": 2.91, "HISS": 3.25, "HSE06, relaxed": 2.38}, "of_which_the_images'_correction_in_r²SCAN_eV": 0.41, "a_lower_form_one_hop_away": {"hop": "the vacancy moves", "barrier_in_r²SCAN_eV": 0.79, "formation_energy_eV": {"r²SCAN": 0.84, "HSE06": 0.81, "DD-PBE0": 1.45, "HISS": 1.73, "HSE06, relaxed": 0.93}}}, {"charge": "+1", "starting_structures": "4, of which 1 gave electrons to the conduction band", "trapped_electrons": {"of_the_highest_filled_level": "Sn with 5 O has 33% (and gains 0.54 e)"}, "film's_change": {"furthest_move": "In by 1.44 Å", "move_over_0.5_Å": "1 In and 2 O", "bonds_broken": "2 In–O", "bonds_made": "2 In–O"}, "trapped_electrons'_Kohn–Sham_level_eV": {"r²SCAN": -0.47, "HSE06": -0.96, "DD-PBE0": -1.63, "HISS": -1.58, "HSE06, relaxed": -0.94}, "formation_energy_eV": {"r²SCAN": 2.49, "HSE06": 2.46, "DD-PBE0": 2.79, "HISS": 3.2, "HSE06, relaxed": 2.51}, "of_which_the_images'_correction_in_r²SCAN_eV": 0.13}, {"charge": "0", "starting_structures": "32", "trapped_electrons": {"of_the_highest_filled_level": "Sn with 5 O has 35% (and gains 1.00 e)"}, "film's_change": {"furthest_move": "In by 1.45 Å", "move_over_0.5_Å": "3 In and 4 O", "bonds_broken": "4 In–O", "bonds_made": "5 In–O"}, "atoms_within_3.5_Å_xyz": "Sn -0.09 1.87 0.33; O 2.34 -0.85 0.53; In 0.87 -1.66 1.74; O -2.29 -1.40 0.45; Sn -1.82 -1.88 -1.46; O 0.09 -2.51 -1.66; O -1.96 2.31 -0.69; O -0.80 0.25 -3.03; O -0.73 -1.17 2.90; O 0.71 2.55 -1.84; O 2.50 2.04 0.22; In -3.29 0.69 -0.02; In 2.46 1.38 -1.87; O -2.63 0.99 1.91; O -2.98 -0.29 -1.79", "trapped_electrons'_Kohn–Sham_level_eV": {"r²SCAN": -0.46, "HSE06": -0.97, "DD-PBE0": -1.63, "HISS": -1.5, "HSE06, relaxed": -1.12}, "formation_energy_eV": {"r²SCAN": 2.42, "HSE06": 2.18, "DD-PBE0": 2.19, "HISS": 2.55, "HSE06, relaxed": 2.18}}], "level_(+2/0)_from_the_conduction_edge_eV": {"r²SCAN": 0.05, "HSE06": -0.05, "DD-PBE0": -0.36, "HISS": -0.35, "HSE06, relaxed": -0.1}, "that_level_with_the_lower_forms_one_hop_away_eV": {"r²SCAN": 0.79, "HSE06": 0.68, "DD-PBE0": 0.37, "HISS": 0.41, "HSE06, relaxed": 0.63}, "stable_charge_at_the_conduction_edge,_before_any_hop": {"r²SCAN": "+2", "HSE06": "0", "DD-PBE0": "0", "HISS": "0", "HSE06, relaxed": "0"}, "those_methods_agree_on_it": false, "levels_with_every_charge_at_the_chosen_site_eV": {"(+2/+1)": {"r²SCAN": 0.16, "HSE06": 0.18, "DD-PBE0": -0.13, "HISS": -0.05, "HSE06, relaxed": 0.13}, "(+1/0)": {"r²SCAN": -0.07, "HSE06": -0.28, "DD-PBE0": -0.59, "HISS": -0.65, "HSE06, relaxed": -0.33}}, "correlation_energy_U_there,_the_second_electron's_level_less_the_first's_eV": {"r²SCAN": -0.23, "HSE06": -0.46, "DD-PBE0": -0.46, "HISS": -0.59, "HSE06, relaxed": -0.47}, "notes": ["Adding this defect and undoing it lowered the cell by 1.16 eV in r²SCAN, so the search began again from the lower cell, in which the chosen O may have moved, and all values are counted from that.", "At charge +1, in r²SCAN, the highest filled level lies over the conduction edge or within 0.6 eV of it, so in a larger cell the band may take its electrons.", "At charge 0, the film doesn't go back once the defect is undone, but in r²SCAN stays 0.14 eV over where it began.", "In HSE06, DD-PBE0, HISS and relaxed HSE06, the other charge is the stable one after that hop."], "note_on_the_runs": "A run of rough relaxations has up to four, with the time of all and the steps of the longest.", "run_times": ["rough r²SCAN relaxations of a search, in our DFT code, 140 runs (153 to 154 atoms): 52 to 3,119 s each on 4 vCPUs (AMD EPYC, Intel Xeon).", "relaxations with a learned potential, and not DFT, 8 runs (153 atoms): 3 to 10 s each on one shared H100.", "r²SCAN relaxation and single point, in our DFT code, 9 runs (153 to 154 atoms): 129 to 1,408 s each on 8 vCPUs (AMD EPYC, Intel Xeon).", "single points in HSE06, DD-PBE0, HISS, with the search for lower states, in our DFT code, 4 runs (153 to 154 atoms): 39 to 147 s each on one H100.", "HSE06 relaxation and single point, in our DFT code, 4 runs (153 to 154 atoms): 21 to 48 s each on one H100.", "the molecule O₂ in each method, in our DFT code (2 atoms): 72 s on one H200.", "r²SCAN force constants by finite differences, in our DFT code (154 atoms): 671 s on 8 vCPUs (Intel Xeon).", "single points in r²SCAN, HSE06, DD-PBE0, HISS, with the search for lower states, in our DFT code (154 atoms): 105 s on one H100.", "single points in HSE06, with the search for lower states, in our DFT code (154 atoms): 35 s on one H100."]}